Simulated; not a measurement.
{"series": "Core levels of the products of the adsorption of HF on α-Al₂O₃(1-102)", "what_changes": "how the surface is ended", "about": "These values are gathered from the members' own records, and the series may have further members that aren't given here. A pair of members is compared in the methods that have both. The methods disagree on it if two put it in opposite orders, each by more than any stated margin, and it's otherwise too close to tell if one is within that margin. Signs are counted likewise. A percentage is null where the mean size is within the margin. Agreement between methods doesn't show that they're right.", "quantities": [{"quantity": "F 1s binding energy from the clean face's vacuum level, in eV", "methods_and_checks": ["Plane-wave PAW DFT in VASP 6.6.1, as the difference of total energies with and without a core hole, corrected on a surface for the hole's periodic images. Each functional takes the same structure, which r²SCAN+rVV10 in our DFT code relaxed, mostly from a learned potential's proposal. Each element's binding energies are tied to one measured line, so the functionals' agreement on their size shows little, and it's their changes between members that test them. The runs have a frozen core, and on our test molecules r²SCAN's 2p shifts of Al, Si, P and S were on average 6 to 7% larger than all-electron PySCF's, by up to 0.6 eV, and some metals' were off by as large a share or more. A small shift whose initial- and final-state parts nearly cancel can be off by a larger one. A member with unlike atoms of an element gives the sort that its note names. Unless the quantity names an element, that atom can be of another element from one member to the next, as the one that binds comes first. Outside metals each face has its own zero, its vacuum level, so a change of binding energy between faces includes that of their potentials, and spectra wouldn't show it as it stands. Members can differ in their site and coverage, and their own records have the known errors."], "members": [{"member": "bare α-Al₂O₃(1-102)", "note": "1s of F, bonded to Al of the surface; its sort is unchecked against measurements", "r²SCAN": 689.71, "HSE06": 689.6, "PBEsol": 689.76}, {"member": "hydroxylated α-Al₂O₃(1-102), with 4.1 terminal OH and 4.1 bridging OH per nm²", "note": "1s of F, bonded to Al of the surface; its sort is unchecked against measurements", "r²SCAN": 689.87, "HSE06": 689.78, "PBEsol": 689.87}], "agreement": {"margin": 0.1, "all methods": {"on_each_member's_sign": {"agree": 2, "disagree": 0}, "on_each_pair's_order": {"agree": 1, "disagree": 0}}, "HSE06 against r²SCAN": {"on_each_member's_sign": {"agree": 2, "disagree": 0}, "on_each_pair's_order": {"agree": 1, "disagree": 0}, "mean_difference": -0.1, "mean_absolute_difference_as_percent_of_the_mean_size": 0.0, "mean_absolute_difference_in_changes_between_members_as_percent_of_their_mean_size": 12.5}, "PBEsol against r²SCAN": {"on_each_member's_sign": {"agree": 2, "disagree": 0}, "on_each_pair's_order": {"agree": 1, "disagree": 0}, "mean_difference": 0.025, "mean_absolute_difference_as_percent_of_the_mean_size": 0.0, "mean_absolute_difference_in_changes_between_members_as_percent_of_their_mean_size": 31.2}}}, {"quantity": "shift from free HF's F bonded to H, in eV", "methods_and_checks": ["Plane-wave PAW DFT in VASP 6.6.1, as the difference of total energies with and without a core hole, corrected on a surface for the hole's periodic images. Each functional takes the same structure, which r²SCAN+rVV10 in our DFT code relaxed, mostly from a learned potential's proposal. Each element's binding energies are tied to one measured line, so the functionals' agreement on their size shows little, and it's their changes between members that test them. The runs have a frozen core, and on our test molecules r²SCAN's 2p shifts of Al, Si, P and S were on average 6 to 7% larger than all-electron PySCF's, by up to 0.6 eV, and some metals' were off by as large a share or more. A small shift whose initial- and final-state parts nearly cancel can be off by a larger one. A member with unlike atoms of an element gives the sort that its note names. Unless the quantity names an element, that atom can be of another element from one member to the next, as the one that binds comes first. Outside metals each face has its own zero, its vacuum level, so a change of binding energy between faces includes that of their potentials, and spectra wouldn't show it as it stands. Members can differ in their site and coverage, and their own records have the known errors."], "members": [{"member": "bare α-Al₂O₃(1-102)", "note": "1s of F, bonded to Al of the surface; counted from free HF's F bonded to H; its sort is unchecked against measurements", "r²SCAN": -4.6, "HSE06": -4.71, "PBEsol": -4.55}, {"member": "hydroxylated α-Al₂O₃(1-102), with 4.1 terminal OH and 4.1 bridging OH per nm²", "note": "1s of F, bonded to Al of the surface; counted from free HF's F bonded to H; its sort is unchecked against measurements", "r²SCAN": -4.44, "HSE06": -4.54, "PBEsol": -4.44}], "agreement": {"margin": 0.1, "all methods": {"on_each_member's_sign": {"agree": 2, "disagree": 0}, "on_each_pair's_order": {"agree": 1, "disagree": 0}}, "HSE06 against r²SCAN": {"on_each_member's_sign": {"agree": 2, "disagree": 0}, "on_each_pair's_order": {"agree": 1, "disagree": 0}, "mean_difference": -0.105, "mean_absolute_difference_as_percent_of_the_mean_size": 2.3, "mean_absolute_difference_in_changes_between_members_as_percent_of_their_mean_size": 6.3}, "PBEsol against r²SCAN": {"on_each_member's_sign": {"agree": 2, "disagree": 0}, "on_each_pair's_order": {"agree": 1, "disagree": 0}, "mean_difference": 0.025, "mean_absolute_difference_as_percent_of_the_mean_size": 0.6, "mean_absolute_difference_in_changes_between_members_as_percent_of_their_mean_size": 31.3}}}, {"quantity": "shift from the substrate's own line, of a surface atom that the species has changed, in eV", "methods_and_checks": ["Plane-wave PAW DFT in VASP 6.6.1, as the difference of total energies with and without a core hole, corrected on a surface for the hole's periodic images. Each functional takes the same structure, which r²SCAN+rVV10 in our DFT code relaxed, mostly from a learned potential's proposal. Each element's binding energies are tied to one measured line, so the functionals' agreement on their size shows little, and it's their changes between members that test them. The runs have a frozen core, and on our test molecules r²SCAN's 2p shifts of Al, Si, P and S were on average 6 to 7% larger than all-electron PySCF's, by up to 0.6 eV, and some metals' were off by as large a share or more. A small shift whose initial- and final-state parts nearly cancel can be off by a larger one. A member with unlike atoms of an element gives the sort that its note names. Unless the quantity names an element, that atom can be of another element from one member to the next, as the one that binds comes first. Outside metals each face has its own zero, its vacuum level, so a change of binding energy between faces includes that of their potentials, and spectra wouldn't show it as it stands. Members can differ in their site and coverage, and their own records have the known errors."], "members": [{"member": "bare α-Al₂O₃(1-102)", "note": "2p3/2 of surface Al bonded to 5 O, and to F of the species; its sort is unchecked against measurements", "r²SCAN": 0.03, "HSE06": 0.09, "PBEsol": 0.05}, {"member": "hydroxylated α-Al₂O₃(1-102), with 4.1 terminal OH and 4.1 bridging OH per nm²", "note": "2p3/2 of surface Al bonded to 5 O, and to F of the species; its sort is unchecked against measurements", "r²SCAN": 0.38, "HSE06": 0.41, "PBEsol": 0.38}], "agreement": {"margin": 0.1, "all methods": {"on_each_member's_sign": {"agree": 1, "disagree": 0, "too_close_to_tell": 1}, "on_each_pair's_order": {"agree": 1, "disagree": 0}}, "HSE06 against r²SCAN": {"on_each_member's_sign": {"agree": 1, "disagree": 0, "too_close_to_tell": 1}, "on_each_pair's_order": {"agree": 1, "disagree": 0}, "mean_difference": 0.045, "mean_absolute_difference_as_percent_of_the_mean_size": 22.0, "mean_absolute_difference_in_changes_between_members_as_percent_of_their_mean_size": 8.6}, "PBEsol against r²SCAN": {"on_each_member's_sign": {"agree": 1, "disagree": 0, "too_close_to_tell": 1}, "on_each_pair's_order": {"agree": 1, "disagree": 0}, "mean_difference": 0.01, "mean_absolute_difference_as_percent_of_the_mean_size": 4.9, "mean_absolute_difference_in_changes_between_members_as_percent_of_their_mean_size": 5.7}}}]}